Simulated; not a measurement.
{"material": "amorphous Si₅₅B₃₆Zr₉ oxide", "nominal_atomic_percent": {"B": 12.77, "O": 64.54, "Si": 19.5, "Zr": 3.19}, "how_its_cells_were_made": "The learned potential PET-MAD-S 1.6 cooled 6 melts of about 100 atoms (starting temperature 4200 to 4500 K) at 120 K/ps, with its pressure corrected to DFT's, to 45% of their starting temperature, and then to 300 K in a few ps. VASP, in r²SCAN+rVV10 without spin, then relaxed each glass's atoms and volume at 0 K. Springs kept the hot anions from pairing. So fast a quench leaves more disorder than a real glass has, and the composition may really crystallise or unmix.", "cell": "Number 2 of 6. One cell's values scatter about the glass's.", "atoms_in_the_cell": {"B": 12, "O": 62, "Si": 19, "Zr": 3}, "structure": {"method": "A learned potential's quench, last relaxed in r²SCAN+rVV10 by our DFT code.", "cubic_cell_side_angstrom": 11.228, "positions_angstrom": {"B": [[7.12, 8.68, 7.28], [3.74, 8.33, 6.09], [10.73, 10.8, 2.5], [8.2, 7.03, 8.77], [5.85, 10.59, 8.19], [8.68, 7.96, 0.58], [10.68, 4.22, 1.36], [3.03, 10.67, 6.1], [1.77, 5.65, 9.7], [10.02, 2.58, 10.72], [2.03, 3.29, 6.28], [9.74, 0.26, 6.75]], "O": [[5.46, 5.92, 0.26], [6.19, 2.23, 9.69], [8.7, 2.22, 10.6], [0.7, 5.56, 8.84], [6.01, 0.24, 7.15], [4.5, 1.18, 0.16], [8.58, 5.42, 6.63], [9.41, 11.11, 2.27], [7.77, 4.51, 4.09], [1.31, 0.36, 8.76], [10.85, 6.76, 6.85], [3.61, 8.24, 4.71], [10.95, 1.79, 10.13], [0.15, 8.13, 9.09], [6.47, 0.63, 4.63], [9.92, 8.04, 0.03], [6.85, 7.04, 3.88], [6.83, 8.72, 5.94], [10.64, 10.39, 10.21], [3.19, 5.82, 1.75], [9.38, 6.41, 9.07], [4.79, 10.22, 3.43], [5.19, 11.0, 9.31], [10.5, 3.68, 0.13], [4.9, 1.57, 2.74], [2.59, 10.65, 4.79], [5.7, 5.14, 5.37], [7.96, 9.42, 3.67], [5.56, 5.09, 2.71], [1.17, 8.95, 0.22], [2.93, 4.29, 6.37], [0.71, 4.6, 1.79], [5.76, 4.6, 7.99], [3.55, 9.56, 6.71], [8.5, 11.19, 6.23], [1.6, 2.66, 7.45], [3.59, 1.85, 9.0], [6.63, 2.56, 1.01], [9.11, 7.6, 5.1], [1.01, 7.15, 2.1], [8.07, 9.08, 1.07], [4.25, 3.61, 1.05], [7.05, 6.79, 9.48], [0.36, 0.57, 2.84], [9.81, 2.77, 4.27], [2.98, 0.61, 6.76], [9.89, 0.42, 8.09], [10.81, 0.4, 5.91], [6.82, 11.14, 2.1], [6.39, 9.35, 8.2], [9.6, 4.36, 2.19], [10.25, 5.33, 4.62], [7.39, 2.32, 6.41], [2.54, 9.28, 2.47], [4.03, 7.27, 6.85], [8.01, 6.76, 0.64], [3.03, 5.44, 9.24], [7.44, 4.46, 10.59], [1.55, 2.86, 5.08], [1.49, 6.02, 10.98], [11.1, 9.49, 2.43], [8.17, 7.92, 7.72]], "Si": [[11.09, 8.88, 10.5], [4.87, 1.27, 9.81], [5.74, 0.28, 3.25], [9.7, 6.28, 5.82], [7.1, 0.77, 6.1], [6.43, 5.49, 3.97], [7.69, 8.19, 4.65], [11.0, 0.43, 9.27], [9.38, 4.24, 3.79], [3.36, 9.58, 3.81], [10.87, 6.71, 8.47], [6.98, 5.97, 10.89], [1.17, 8.72, 1.82], [5.05, 2.22, 1.27], [2.36, 1.36, 8.05], [8.09, 10.16, 2.25], [1.63, 5.86, 1.34], [4.61, 5.14, 1.41], [7.24, 2.88, 10.77]], "Zr": [[7.02, 4.23, 6.58], [4.03, 5.42, 7.52], [0.16, 1.62, 4.5]]}}, "density": {"method": "The volume that VASP's r²SCAN+rVV10 gave after the learned potential's quench.", "known_error": "It was 4% from the measured density (root mean square) in 45 oxide glasses and dense films.", "g_per_cm3": 2.26}, "thermal_conductivity": {"method": "Calculated by the harmonic theory of Allen and Feldman, in r²SCAN+rVV10 without spin, by our plane-wave PAW DFT code. That relaxed the cell's atoms again at its volume, to 0.003 eV/Å, and found its force constants by perturbation theory, at 500 eV and Γ. They were interpolated to 4×4×4 wavevectors, with the long-ranged forces of the Born charges. A mode's diffusivity sums its couplings to the others by the heat flux, and we gave that sum's delta function a Gaussian's standard deviation of 1.7 meV, which is four spacings of the lower half of the modes. The modes have Bose–Einstein statistics, and the structure is frozen at every temperature. Anharmonicity, the long free paths of sound waves, any electrons' heat and a film's interfaces are left out.", "known_error": "It usually reads low, and it failed its check on films. For about 55 bulk oxide glasses at room temperature, it gave a median 0.8 of the measured value, and 0.65 to 1.1 for eight in ten. About a quarter of those were measured as diffusivities, which we multiplied by our own heat capacities. For 19 oxide and nitride films the median was 0.8 too, but that range was 0.5 to 1.6, and it predicted the changes between one laboratory's films no better than assuming none. In–Zn and In–Ga–Zn oxides read 0.45 to 0.75, and no oxide of Hf or Zr could be checked. Other temperatures are nearly unchecked, and the cold values can be much lower still, as Si₃N₄'s was at 100 K.", "cautions": ["Some of these results are doubtful; see the notes after them."], "at_300_k_w_per_m_k": 0.697, "along_x_y_and_z_at_300_k_w_per_m_k": [0.697, 0.669, 0.726], "by_temperature_w_per_m_k": {"100 K": 0.374, "150 K": 0.496, "200 K": 0.582, "250 K": 0.647, "300 K": 0.697, "400 K": 0.77, "500 K": 0.818, "600 K": 0.852}, "notes_on_the_results": {"cautions": ["In this cell, some interpolated modes away from Γ are imaginary, and are left out."]}}, "dielectric_response": {"method": "Perturbation theory in r²SCAN+rVV10 by our DFT code, on a shifted 2×2×2 mesh, with the ions' part from the harmonic modes at Γ. One soft mode can dominate that part in a cell.", "known_error": "These weren't themselves checked against measurements. In 356 oxide cells both constants were a median 2% above those of a method in VASP, whose static constant erred by about 25% against measured oxides. That one was 1.6 to 1.8 times too high for five of nine films with much La or Zr, and only 0.4 to 0.6 of the four highest measured constants, those of Nb₂O₅, SrTa₂O₆, LaLuO₃ and a bismuth borate.", "electronic_dielectric_constant": 2.24, "static_dielectric_constant": 4.21, "mean_born_charges_e": {"B": 2.29, "O": -1.65, "Si": 3.29, "Zr": 4.04}}, "run_times": ["r²SCAN+rVV10 relaxation, perturbation theory with a field and Allen–Feldman sums in our DFT code (96 atoms): 520 s on 16 vCPUs (AMD EPYC)."]}